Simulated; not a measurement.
{"molecule": "Al(CH2SiMe3)Cl2", "what": "The cross section and rate for the ionisation of dichloro(trimethylsilylmethyl)aluminium by electrons, with its polarisability, in the gas", "formula": "C4H11AlCl2Si", "ligands": {"CH2SiMe3": "trimethylsilylmethyl"}, "about": "Each species is calculated as one molecule in vacuum, in its lowest form found. Molecules are chosen to fill series, and some have never been made.", "series": ["The ions of M(CH2SiMe3)Cl2, in the gas", "The ions of AlCl2X, in the gas"], "method": {"structure": "The lowest form found of the neutral, a singlet, from starts that the learned potential OrbMol-v2 proposed. It was relaxed in ωB97X-D3(BJ), in PySCF.", "cross_section": "The binary-encounter-Bethe (BEB) model of Kim and Rudd (Phys. Rev. A 50, 3954), a formula with no fitted constant, on the binding and kinetic energies of Hartree–Fock orbitals from PySCF 2.15.1. Those are in def2-TZVP. The level with the largest share (97%) of the orbital that ωB97X-D3(BJ)'s ion lacks is moved to ωB97M-V's vertical ionisation energy, as is any that lies above that, and the others keep Hartree–Fock's energies, which are often too deep. The rates depend strongly on those levels, so they're rougher than the peak. It's the total over all the ions that a collision gives, but leaves out excitation followed by autoionisation. Orbitals of like energies are listed together. Atoms beyond Ne have that basis uncontracted, and SBKJC core potentials, after Huo and Kim (Chem. Phys. Lett. 319, 576). Ionisation from those cores is left out.", "on_G₀W₀'s_levels": "The same sum, on ωB97X-D3(BJ)'s orbitals in that basis, with their binding energies from PySCF's G₀W₀ (density-fitted, by analytic continuation), and with no level moved. Each estimates a band of the photoelectron spectrum, without spin–orbit coupling, though beyond about 20 eV a real band often breaks up into satellites. Levels that DFT puts deeper than 40 eV only keep DFT's energies, and are marked so. A level's make-up is Löwdin's, in the free atoms' orbitals.", "dipole_and_polarisability": "ωB97M-V without its VV10 term, in PySCF, with all electrons in x2c-TZVPPall and diffuse functions. The polarisability is the electronic part alone, from the dipole in small static fields."}, "checks_against_measurements": ["On 13 measured peak cross sections of main-group molecules (etchants, CO2 and halides of Si, Ga, Ge and Sn), BEB on Hartree–Fock's levels is off by a mean of 1.54 Å² (20.6%), and it misses the limits that were set beforehand (20% in values, 50% in their differences, and 85% of those with the right sign). Its mean signed error is -9.8%, and its largest is 3.71 Å². Its differences between related molecules are 38% off, and 10 of the 11 that are clearly not zero have the right sign. On those 13, BEB on G₀W₀'s levels is off by 22.7%, and misses the limits too. On 7 more (alcohols, oxides of nitrogen and C2H2), which are too few to judge, the two are off by 12.5% and 20.6%, or 16.1% and 19.5% with a rough value for SiMe4.", "The rates, and the cross sections away from the peak, aren't checked.", "On 240 measured photoelectron bands up to 20 eV, of 50 small closed-shell molecules with no metal (matched in order), G₀W₀ is off by a mean of 0.24 eV (1.6%) and at most 1.0 eV, which passes the limit of 3% that was set beforehand. On 58 measured first bands of closed shells, many with heavy atoms, G₀W₀ is off by a mean of 0.15 eV (1.3%) and at most 0.5 eV, which passes the limit of 3% that was set beforehand. Radicals' aren't checked.", "On 16 measured polarisabilities (of hydrides, halides, three metallocenes and OsO4), ωB97M-V is off by a mean of 0.31 Å³ (3.6%), which passes the limit of 6% that was set beforehand, as do its trends. It had no case like this one, so this counts as unchecked."], "vertical_ionisation_energy_eV": {"ωB97M-V": 10.01, "PBE0-D3(BJ)": 9.7, "r²SCAN-D4": 9.46, "B2GP-PLYP-D3(BJ)": 9.97, "CCSD(T)": 10.09}, "Hartree–Fock_orbitals_[binding_eV,kinetic_eV,electrons]": [[11.0, 27.7, 2, "moved to the ionisation energy"], [11.9, 28.8, 4], [12.3, 23.9, 2], [12.6, 22.8, 2], [12.8, 24.7, 2], [12.9, 22.0, 2], [13.5, 23.1, 2], [13.9, 23.4, 2], [14.7, 26.3, 4], [15.0, 24.8, 2], [15.4, 23.7, 4], [15.8, 22.7, 4], [16.3, 20.0, 2], [17.4, 20.7, 2], [25.1, 32.6, 4], [25.5, 32.7, 2], [26.9, 27.0, 2], [29.3, 14.2, 4], [305.0, 435.9, 8]], "BEB_cross_section_Å²": {"12 eV": 0.3, "15 eV": 2.33, "20 eV": 7.9, "30 eV": 15.5, "50 eV": 21.6, "70 eV": 22.7, "100 eV": 21.8, "200 eV": 16.9, "500 eV": 9.67, "1000 eV": 5.8}, "its_peak": {"eV": 70, "Å²": 22.7}, "BEB_rate_coefficient_for_Maxwellian_electrons_m³_per_s": {"kT = 2 eV": {"value": 3.5e-16, "with_the_methods'_highest_and_lowest_ionisation_energies": [3.5e-16, 4.1e-16]}, "kT = 3 eV": {"value": 3.5e-15, "with_the_methods'_highest_and_lowest_ionisation_energies": [3.5e-15, 3.8e-15]}, "kT = 5 eV": {"value": 2.7e-14, "with_the_methods'_highest_and_lowest_ionisation_energies": [2.7e-14, 2.8e-14]}, "kT = 10 eV": {"value": 1.5e-13, "with_the_methods'_highest_and_lowest_ionisation_energies": [1.5e-13, 1.5e-13]}}, "on_G₀W₀'s_levels": {"G₀W₀_levels_[binding_eV,kinetic_eV,electrons,make-up]": [[10.3, 28.5, 2, "68% C 2p"], [11.2, 29.4, 4, "66% C 2p"], [11.7, 24.2, 2, "92% Cl 3p"], [12.0, 24.1, 4, "76% Cl 3p"], [12.3, 22.3, 2, "82% Cl 3p"], [12.7, 23.4, 2, "42% Cl 3p, 35% C 2p"], [13.2, 23.7, 2, "84% Cl 3p"], [13.8, 26.9, 4, "57% C 2p, 38% H 1s"], [14.2, 25.3, 2, "51% C 2p, 31% H 1s"], [14.5, 24.1, 4, "54% C 2p, 32% H 1s"], [14.9, 22.7, 4, "54% C 2p, 29% H 1s"], [15.3, 19.6, 2, "34% C 2p, 30% Cl 3p"], [16.0, 21.1, 2, "59% C 2p, 20% Si 3s"], [21.7, 33.1, 2, "52% C 2s, 29% H 1s"], [22.3, 33.6, 4, "51% C 2s, 37% H 1s"], [23.4, 26.9, 2, "47% C 2s, 29% H 1s"], [24.8, 14.3, 4, "84% Cl 3s"], [279.1, 435.5, 8, "99% C 1s", "DFT's"]], "BEB_cross_section_Å²": {"12 eV": 0.452, "15 eV": 3.3, "20 eV": 9.69, "30 eV": 18.2, "50 eV": 24.4, "70 eV": 25.3, "100 eV": 24.1, "200 eV": 18.5, "500 eV": 10.5, "1000 eV": 6.29}, "its_peak": {"eV": 68, "Å²": 25.3}, "BEB_rate_coefficient_for_Maxwellian_electrons_m³_per_s": {"kT = 2 eV": 4.7e-16, "kT = 3 eV": 4.5e-15, "kT = 5 eV": 3.3e-14, "kT = 10 eV": 1.8e-13}, "agreement": "Its first level, at 10.30 eV, is 3% above ωB97M-V's vertical ionisation energy. Its peak is 12% above that on Hartree–Fock's levels, and its rate at kT = 3 eV is 29% above theirs."}, "in_ωB97M-V": {"dipole_moment_D": 2.8, "mean_polarisability_Å³": 18.6}, "atoms_in_ωB97X-D3(BJ)_Å": "Al 0.000 0.000 0.000; C -0.564 -2.931 -0.032; Si -0.403 -2.320 -1.809; C 1.311 -2.728 -2.432; C -1.714 -3.138 -2.861; C -0.612 -0.455 -1.751; H 0.224 -2.529 0.634; H -1.542 -2.671 0.405; H -0.458 -4.027 0.018; H 1.497 -3.814 -2.401; H 1.442 -2.391 -3.473; H 2.080 -2.234 -1.817; H -1.659 -2.779 -3.901; H -1.590 -4.233 -2.872; H -2.723 -2.914 -2.480; H -1.676 -0.185 -1.851; H -0.036 0.028 -2.554; Cl 2.041 0.062 0.463; Cl -1.314 0.451 1.562", "run_times": ["ωB97X-D3(BJ) relaxations of a neutral species, with its vibrations, and its single points in four functionals and with spin–orbit coupling, and its ions at that structure, its Hartree–Fock orbitals and its dipole in small fields, in PySCF (19 atoms): 896 s on 8 vCPUs (AMD EPYC).", "ωB97X-D3(BJ) single points of a neutral and its cation, with the neutral's Hartree–Fock orbitals and G0W0 levels, in PySCF (19 atoms): 185 s on 8 vCPUs (Intel Xeon)."]}